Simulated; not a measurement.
{"formula": "K4SbBr", "space_group": "C2/c", "property": "Mössbauer parameters", "of": {"nucleus": "121Sb"}, "method": {"name": "r²SCAN+rVV10", "program": "dft", "known_error": "In our tests its isomer shifts missed 16 measured ones by 0.5 mm/s on average, and its quadrupole couplings missed 83 measured ones of various elements, three of them Sb's, by 10% in the median."}, "notes": ["The parameters are for atoms at rest. Velocities are for the γ ray of 37.13 keV. The coupling is eQVzz, for the ground level's tabulated quadrupole moment Q of −543 mb (Stone, IAEA, INDC(NDS)-0833, 2021).", "The isomer shift is against InSb, from the density at the nucleus by a straight line that is fitted to the measured shifts of 16 sites. In our tests that line put InSb itself at +0.47 mm/s, and not at zero. How well it ranks similar crystals hasn't been tested.", "Spin–orbit coupling is left out, which can move the gradients at and beside Sb. In our tests it moved some heavy elements' by next to nothing, and Bi's in Bi₂Se₃ by over half."], "caution": "The crystal's structure or ground state is in some doubt; see the notes after the results.", "values": {"sites": {"Sb": {"isomer_shift_mm_per_s": 0.83, "quadrupole_coupling_mm_per_s": -2.83, "Vzz_1e21_V_per_m2": 6.45, "asymmetry": 0.25, "Vzz_axis": "along c"}}}, "structure": {"cell": {"a": 10.709, "b": 16.76, "c": 7.881, "beta": 128.2}, "sites": [["K", "8f", 0.1491, 0.2104, 0.1186], ["K", "8f", 0.2207, 0.475, 0.2399], ["Sb", "4e", 0, 0.6317, 0.25], ["Br", "4e", 0, 0.076, 0.25]], "relaxed_in": "r²SCAN+rVV10", "starting_structure": "a calculated one from the Alexandria database"}, "ground_state": {"method": "r²SCAN+rVV10", "program": "dft", "energy_above_hull_meV_per_atom": 68, "magnetic_order": "none"}, "notes_on_the_results": {"notes": ["By Löwdin's projections, Sb's valence shell holds 1.77 s and 4.76 p electrons, of which the p orbital along the axis of Vzz holds 1.56 electrons, and the two across it 1.60 each on average. These counts move charge from anions to cations, so they compare only between sites with like neighbours, and to about 0.03 electron. In our tests an imbalance of under 0.2 electron followed the gradient poorly. In a few test crystals an s electron was worth about −19 mm/s of shift, and a p electron +1.", "The remaining notes are on the crystal's structure and ground state.", "In r²SCAN+rVV10, a gap as narrow as this crystal's is often half the real one, or less."]}, "run_times": {"this_property": ["r²SCAN+rVV10 single point with electric field gradients (12 atoms, 75 k-points): 13 s on 16 vCPUs (Intel Xeon).", "r²SCAN+rVV10 single point (12 atoms, 75 k-points): 18 s on 16 vCPUs (Intel Xeon).", "Together these used 8.3 vCPU-minutes."]}}